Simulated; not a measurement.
{"formula": "V2CoB2", "space_group": "P4/mbm", "property": "magnetic ordering temperature, exchange couplings and magnons", "method": {"name": "r²SCAN linear response, with a classical Monte Carlo", "program": "The DFT code and UppASD 6.0.2"}, "notes": ["The spins are turned slightly, with all the electrons free to relax, and the energy is mapped on E = −Σ J e·e over pairs of unit vectors, so a positive J favours parallel spins.", "The Curie–Weiss temperature is much rougher than an ordering temperature, and can have the wrong sign where couplings compete.", "A coupling's neighbours are the number of such pairs that an atom of its first site has, on average.", "The remaining notes are on the crystal's structure and ground state.", "r²SCAN puts the magnetic metals Cr, Fe and Co too low in energy beside many of their compounds, so one that has been made can seem unstable, most of all where that element is among its competing phases.", "r²SCAN can give a metal moments that are too large, or that the real one lacks, and can choose the wrong order."], "caution": "Some of these results are doubtful; see the notes after them.", "values": {"curie_temperature_K": 349, "mean_field_temperature_K": 412, "curie_weiss_temperature_K": 294, "model_keeps_the_order": true, "magnon_bandwidth_meV": 451, "spin_wave_stiffness_meV_Å2": 556, "exchange_stiffness_pJ_per_m": 12, "mean_spins_with_what_they_induce_μB": {"V": 0.5, "Co": 1.41}, "chief_couplings": [{"pair": "V–Co", "distance_Å": 2.54, "neighbours": 4, "J_meV": 12.3}, {"pair": "V–Co", "distance_Å": 4.16, "neighbours": 4, "J_meV": 2.5}, {"pair": "V–Co", "distance_Å": 5.0, "neighbours": 4, "J_meV": 0.7}, {"pair": "V–V", "distance_Å": 2.78, "neighbours": 1, "J_meV": 2.0}, {"pair": "V–V", "distance_Å": 2.87, "neighbours": 4, "J_meV": -0.9}, {"pair": "V–V", "distance_Å": 3.05, "neighbours": 2, "J_meV": -1.4}, {"pair": "V–V", "distance_Å": 4.19, "neighbours": 8, "J_meV": 0.8}, {"pair": "V–V", "distance_Å": 5.08, "neighbours": 4, "J_meV": 1.7}, {"pair": "Co–Co", "distance_Å": 3.05, "neighbours": 2, "J_meV": 2.8}, {"pair": "Co–Co", "distance_Å": 3.91, "neighbours": 4, "J_meV": 0.6}, {"pair": "Co–Co", "distance_Å": 4.95, "neighbours": 8, "J_meV": -1.6}, {"pair": "Co–Co", "distance_Å": 6.1, "neighbours": 2, "J_meV": -1.7}]}, "structure": {"cell": {"a": 5.524, "c": 3.048}, "sites": [["V", "4g", 0.1779, 0.6779, 0], ["Co", "2b", 0, 0, 0.5], ["B", "4h", 0.3872, 0.8872, 0.5]], "relaxed_in": "r²SCAN", "starting_structure": "a calculated one from the Alexandria database"}, "ground_state": {"method": "r²SCAN", "program": "dft", "energy_above_hull_meV_per_atom": 42, "magnetic_order": "ferromagnetic"}, "notes_on_the_results": {"notes": ["In this calculation it is a metal.", "All of one atom's couplings add up to: V +96.3, Co +124 meV. The model fades them out between 12 and 24 Å, and each sum is of the faded ones, though the chief couplings are given whole.", "In the model this order is stable against every small turn, so no spiral, canting or other order lies lower.", "Pairs with the small moments of V carry 91% of the couplings. Such moments change their size as they turn, which the model leaves out, so the temperatures are rough.", "The magnons are from linear spin-wave theory without anisotropy. The higher magnons would be broadened by the electrons' spin flips.", "The response is on a k-mesh of 1,024 points, with a smearing of 0.1 eV.", "A metal's distant couplings converge slowly. In our test on 142 metals of up to 16 atoms, by the force theorem, a k-mesh 1.5 times as fine, with the couplings faded out by 36 Å, changed the mean-field temperature by a median 1%. It changed those stiffnesses and magnon speeds that we would give as values by a median 3%, and one in ten by over 14%, and it reversed the order's stability against small turns in 9 of the metals."]}, "run_times": {"this_property": ["r²SCAN single point (10 atoms, 160 k-points, spin-polarised, light settings): 7 s on 4 vCPUs (AMD EPYC).", "r²SCAN single point with exchange couplings (10 atoms, 1,024 k-points, spin-polarised): 11 min on 8 vCPUs (Intel Xeon).", "UppASD, classical Heisenberg Monte Carlo temperature scan with the model's ground state and spin waves (6 spins and 11,206 couplings per cell, supercells of some thousands of spins): 10 min on 4 vCPUs (AMD EPYC).", "Together these used 2.1 vCPU-hours."]}}